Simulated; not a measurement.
{"formula": "YAl2", "space_group": "Fd-3m", "property": "relaxed structure and ground state", "method": {"name": "MS2", "program": "VASP 6.6.1", "in_general": "The crystal is relaxed with density functional theory in VASP, a plane-wave PAW code, using MS2, a meta-GGA functional, with spin. DFT starts from a learned potential's guess (PET-MAD or PET-OMat) where that lies near the starting structure, and from the starting structure too where the guess goes far. A few collinear magnetic orders are tried wherever a moment survives, and the relaxation keeps the starting symmetry unless such an order lowers it. All this is at 0 K, for perfectly ordered crystals, without zero-point energy, spin–orbit coupling, a Hubbard U or long-range dispersion forces. VASP gives the energies, forces and stresses, and our own optimiser moves the atoms and the cell, with the stress corrected for the finite cutoff. In our tests, runs on one structure settled in states up to 0.17 eV per atom apart, and volumes were up to 8% too small."}, "structure": {"origin_choice": 2, "cell": {"a": 7.841}, "sites": [["Y", "8a", 0.125, 0.125, 0.125], ["Al", "16d", 0.5, 0.5, 0.5]], "relaxed_in": "MS2", "starting_structure": "a calculated one from the Materials Project", "before_relaxation": {"space_group": "Fd-3m", "origin_choice": 2, "cell": {"a": 7.849}, "sites": [["Y", "8a", 0.125, 0.125, 0.125], ["Al", "16d", 0.5, 0.5, 0.5]]}}, "values": {"volume_Å3_per_atom": 20.08, "density_g_per_cm3": 3.94, "formation_energy_eV_per_atom": -0.565, "band_gap_eV": 0.0, "magnetic_order": "none"}, "notes_on_the_results": {"notes": ["Relaxed YAl₂: space group Fd-3m, 6 atoms in the primitive cell, 20.08 Å³ per atom, 3.94 g/cm³", "Neighbours: Y has 12 Al at 3.25 Å and 4 Y at 3.40 Å. Al has 6 Al at 2.77 Å and 6 Y at 3.25 Å [icosahedron].", "Formation energy: −0.565 eV per atom, from hcp Y (space group P6_3/mmc, ferromagnetic in MS2, unlike the real metal) and fcc Al (space group Fm-3m).", "Magnetism: no moments. No lower state came from starting with parallel spins.", "Band gap (MS2): none, so it is a metal. The density of states at the Fermi level, averaged over about 0.1 eV, is 0.55 per eV per atom."]}, "run_times": {"this_calculation": ["VASP, MS2 single point, 4 runs (6 atoms): from 23 s (6×6×6 k-mesh, light settings) to 81 s (6×6×6 k-mesh, spin-polarised, light settings) on 4 vCPUs, summing to 4.0 min.", "The learned potential PET-OMat, finite-difference Hessian to precondition DFT's relaxation (6 atoms): 10 s on 4 vCPUs (AMD EPYC).", "VASP, MS2 relaxation (6 atoms, 6×6×6 k-mesh, 3 steps): 3.2 min on 4 vCPUs (AMD EPYC).", "VASP, MS2 single point with band energies (6 atoms, 7×7×7 k-mesh, bands at 45 k-points): 3.0 min on 4 vCPUs (AMD EPYC).", "Together these used 42 vCPU-minutes."]}}